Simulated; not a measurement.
{"formula": "OsHCl6", "space_group": "P-1", "property": "magnetic ground state among collinear orders", "method": {"name": "r²SCAN+rVV10", "program": "dft", "known_error": "On insulators without a U in our tests, it told rightly whether a magnet has a net moment or is an antiferromagnet in 124 of 135, missed measured ordered moments by 0.4 μB on average, and gave an order to 9 of 22 that really have none. Its competing phases and elements may have used any of our builds. Put on one zero, their energies agreed within 0.13 meV per atom in nine of ten, but about one magnetic run in fifty ended in another state."}, "notes": ["The moments are spins alone, and a site's is that within a sphere whose radius is about 0.4 of its atom's shortest bond. That holds only a third to three quarters of a 4d or 5d ion's spin.", "A label such as Cl1 counts that element's sites, in the structure's order.", "The values with spin–orbit coupling rest on a further run, with no atom moved and the spins started along c. All the others leave it out.", "Without a U, the gap in r²SCAN+rVV10 of a compound with moments on an open d shell can be several times too narrow.", "The magnetic orders were compared without spin–orbit coupling, which is strong on Os, and can change which is lowest."], "caution": "Some of these results are doubtful; see the notes after them.", "structure": {"cell": {"a": 6.037, "b": 6.112, "c": 6.705, "alpha": 88.5, "beta": 61.13, "gamma": 59.13}, "sites": [["Os", "1a", 0, 0, 0], ["H", "1d", 0.5, 0, 0], ["Cl", "2i", 0.1433, 0.233, 0.7594], ["Cl", "2i", 0.1865, 0.0681, 0.216], ["Cl", "2i", 0.4725, 0.6155, 0.7483]], "relaxed_in": "r²SCAN+rVV10", "starting_structure": "a calculated one from the Open Quantum Materials Database"}, "values": {"magnetic_order": "antiferromagnetic", "kind_of_order_is_decided_in_this_method": true, "net_moment_μB_per_formula_unit": 0.0, "site_moments_μB": {"Os": [1.48, -1.48], "Cl1": [0.16, -0.16], "Cl3": [0.15, -0.15]}, "with_spin_orbit": {"sizes_of_spin_moments_μB": {"Os": 1.41, "Cl": {"from": 0.0, "to": 0.15}}}, "without_it_on_the_same_k_points": {"sizes_of_spin_moments_μB": {"Os": 1.48, "Cl": {"from": 0.0, "to": 0.16}}}, "list_of_orders": [{"order": "the ground state's order (spins opposed in all of the Os–Os pairs at 6.03 Å, all at 6.04 Å and all at 6.54 Å)", "energy_meV_per_magnetic_atom": -34}, {"order": "spins opposed in all of the Os–Os pairs at 6.03 Å, none at 6.04 Å and none at 6.54 Å", "energy_meV_per_magnetic_atom": -32}, {"order": "spins opposed in all of the Os–Os pairs at 6.03 Å, none at 6.04 Å and all at 6.54 Å", "energy_meV_per_magnetic_atom": -31}, {"order": "spins opposed in none of the Os–Os pairs at 6.03 Å, all at 6.04 Å and none at 6.54 Å", "energy_meV_per_magnetic_atom": -25}, {"order": "parallel spins", "energy_meV_per_magnetic_atom": 0}]}, "ground_state": {"method": "r²SCAN+rVV10", "program": "dft", "energy_above_hull_meV_per_atom": 23}, "notes_on_the_results": {"notes": ["By their coarse meshes of k-points, the list's energies can be several meV off.", "Spins are opposed in all of the Os–Os pairs at 5.99 Å and in all at 6.04 Å. The spins form alternating (100) layers, 4.3 Å apart. With its spins parallel, the net moment is 3.00 μB per formula unit, which counts the spin outside the spheres too.", "This is the lowest state found from 13 collinear starts. The list's distances and energies, per Os, are from rougher runs with fewer k-points, on the structure relaxed from parallel spins. With the two compared states relaxed and with the full k-points, this state lies 35 meV per Os below parallel spins. The list leaves out further states, from −23 up."]}}